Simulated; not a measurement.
{"title": "Rh dissolved in orthorhombic MoN", "series": ["Guests in orthorhombic MoN, between the sites", "Guests in orthorhombic MoN, on the Mo site", "Guests in orthorhombic MoN, on the N site", "Rh in conducting nitrides, between the sites", "Rh in conducting nitrides, on a metal's site", "Rh in conducting nitrides, on a non-metal's site"], "method": "Plane-wave PAW DFT in our DFT code, in a neutral periodic cell of the ideal crystal, of fixed size, at 0 K, with no zero-point energy or spin–orbit coupling. The learned potential PET-OMat-S 1.0 proposed starting structures, and gives none of the values. r²SCAN relaxed them with quicker settings: a 2×2×2 k-mesh, a smearing of 0.2 eV, coarser grids, larger cores for a host's late metals, and plane waves that fade out around 390 eV. r²SCAN's energies are single points at those structures, on a 7×7×6 mesh (interpolated from a coarser one) with that cutoff at 510 eV and a search for lower electronic and magnetic states, and are extrapolated from a smearing of 0.1 eV to none. PBEsol, RPBE and optB86b-vdW gave single points on the coarse mesh, with spin only where r²SCAN has moments and with those structures stretched to each one's own lattice, and take r²SCAN's correction for the mesh.", "definitions": "A solution energy is that of putting one guest atom in the crystal, and is positive where that costs energy. The guest comes from face-centred cubic Rh. A removed host atom goes to a reservoir at either of two limits. Each is where the host meets that pure element (body-centred cubic Mo; N₂ gas) or, if that comes first, where the other element's vacancies cost nothing. Each method has its own limits, which are named as in r²SCAN. These are outer bounds, which ignore antisites, the host's other compounds and any that the guest would form. A relaxation volume is by how much the defect would swell the crystal at a fixed shape (which the bulk modulus also assumes), from the cell's pressure. The strain energy is roughly what that swelling would take off the solution energy, and hasn't been taken off. A route's highest saddle includes the making of any vacancy, and so is its activation energy in equilibrium, along its easiest direction. Routes and sites that aren't listed aren't compared, and may be lower.", "known_errors": "These solution energies haven't been checked against measurements. Interstitials' barriers in compounds haven't been checked against measurements. In compounds, activation energies were on average 51% off the measured ones, and 9 of 10 were too high. That misses our mark for the values. In tests, a final mesh 1.6 times as dense moved 9 solution energies by 0.03 eV on average (0.9% of their size, and 0.06 eV at most). Cells of twice the size moved 15 solution energies by 0.05 eV on average (1.4% of their size, and 0.19 eV at most). VASP in our DFT code's place moved 9 solution energies by 0.01 eV on average (0.3% of their size, and 0.03 eV at most).", "doubts": ["Some of these results are doubtful; see the notes after them."], "host": {"name": "orthorhombic MoN", "structure": "MnP type, a distortion of the NiAs stacking, as a model of the hexagonal δ phase, which is unstable at 0 K in r²SCAN", "space_group": "Pnma (62)", "r²SCAN lattice constants, Å": [5.619, 2.854, 5.016], "r²SCAN bulk modulus, GPa": 355, "supercell": "96 sites, at least 10.24 Å from their images", "formation energy, eV per atom": {"r²SCAN": -0.51, "PBEsol": -0.61, "RPBE": -0.22, "optB86b-vdW": -0.59}, "r²SCAN mean Bader charges, e": {"Mo": 1.48, "N": -1.48}, "r²SCAN chemical potentials, in eV from the pure elements'": {"Mo-rich": {"Mo": 0.0, "N": -1.03}, "N-rich": {"Mo": -1.03, "N": 0.0}}}, "sites": {"on the Mo site": {"solution energy, eV": {"against pure Mo": {"r²SCAN": 2.48, "PBEsol": 2.38, "RPBE": 2.24, "optB86b-vdW": 2.39}, "Mo-rich": {"r²SCAN": 2.48, "PBEsol": 2.38, "RPBE": 2.24, "optB86b-vdW": 2.39}, "N-rich": {"r²SCAN": 1.46, "PBEsol": 1.31, "RPBE": 1.81, "optB86b-vdW": 1.31}}, "agreement": "r²SCAN, PBEsol, RPBE and optB86b-vdW put its value against pure Mo from 2.24 to 2.48 eV, a spread of 10% of r²SCAN's value.", "in r²SCAN": {"guest's nearest atoms' distances, Å": {"N": [2.13, 2.15, 2.16, 2.34, 2.37, 2.43], "Mo": [2.7, 2.71, 2.72]}, "guest's Bader charge, e": 0.57, "guest's Bader volume, Å³": 12.5, "guest's moment, μB": 0.0, "relaxation volume, Å³": 0.4, "those distances in the perfect crystal, Å": {"N": [2.15, 2.18, 2.18, 2.18, 2.18, 2.22], "Mo": [2.65, 2.65]}, "guest's distance from the site, Å": 0.14, "largest move of a host atom, Å": 0.12, "strain energy of the fixed cell, eV": 0.0, "atoms around the guest (x y z from it, Å)": "N 1.36 -0.01 1.64; N 1.18 -1.48 -1.02; N 1.20 1.49 -1.01; N -1.65 1.47 0.76; N -1.69 -1.49 0.75; N -1.51 0.01 -1.90; Mo 2.69 -0.03 -0.25; Mo -0.13 -1.52 2.24; Mo -0.12 1.52 2.25; Mo -0.14 -2.91 -0.01; Mo -0.14 2.91 -0.01; Mo -2.91 0.02 -0.28; Mo -0.12 1.49 -2.77; Mo -0.11 -1.48 -2.79; N -1.40 -0.01 3.21"}}, "on the N site": {"solution energy, eV": {"against pure N": {"r²SCAN": 5.98, "PBEsol": 5.98, "RPBE": 5.01, "optB86b-vdW": 5.85}, "Mo-rich": {"r²SCAN": 4.96, "PBEsol": 4.77, "RPBE": 4.57, "optB86b-vdW": 4.66}, "N-rich": {"r²SCAN": 5.98, "PBEsol": 5.84, "RPBE": 5.01, "optB86b-vdW": 5.74}}, "agreement": "r²SCAN, PBEsol, RPBE and optB86b-vdW put its value against pure N from 5.01 to 5.98 eV, a spread of 16% of r²SCAN's value.", "in r²SCAN": {"guest's nearest atoms' distances, Å": {"Mo": [2.34, 2.34, 2.34, 2.44, 2.45, 2.48], "N": [2.86, 2.87, 2.87, 2.92, 2.94, 2.99, 2.99]}, "guest's Bader charge, e": -0.8, "guest's Bader volume, Å³": 14.8, "guest's moment, μB": 0.0, "relaxation volume, Å³": 13.2, "those distances in the perfect crystal, Å": {"Mo": [2.15, 2.18, 2.18, 2.18, 2.18, 2.22]}, "guest's distance from the site, Å": 0.1, "largest move of a host atom, Å": 0.33, "strain energy of the fixed cell, eV": 0.2, "atoms around the guest (x y z from it, Å)": "Mo -1.29 1.60 -1.11; Mo -1.26 -0.05 1.97; Mo -1.28 -1.61 -1.13; Mo 1.65 -1.62 -0.78; Mo 1.67 1.61 -0.79; Mo 1.70 -0.10 1.81; N 0.25 1.40 2.48; N 0.08 -2.87 0.00; N 0.08 2.87 -0.01; N 0.26 1.44 -2.53; N 0.24 -1.45 2.55; N 0.25 -1.49 -2.58; N -2.50 1.43 0.81; N -2.56 -1.45 0.83; N -2.68 -0.02 -1.75; N 2.86 -0.02 -1.71; N 3.05 1.39 0.82; Mo -1.20 0.02 -3.26"}}, "added, as an interstitial": {"solution energy, eV": {"r²SCAN": 7.6, "PBEsol": 7.18, "RPBE": 6.93, "optB86b-vdW": 7.19}, "agreement": "r²SCAN, PBEsol, RPBE and optB86b-vdW put it from 6.93 to 7.60 eV, a spread of 9% of r²SCAN's value.", "in r²SCAN": {"form": "The guest lies off the sites, 1.62 Å from the nearest.", "guest's nearest atoms' distances, Å": {"N": [1.91, 1.93, 1.94], "Mo": [2.42, 2.45, 2.46, 2.47, 2.47]}, "guest's Bader charge, e": 0.12, "guest's Bader volume, Å³": 10.9, "guest's moment, μB": 0.0, "relaxation volume, Å³": 20.3, "atoms around the guest (x y z from it, Å)": "N 0.04 1.56 -1.09; N -0.18 -0.14 1.91; N 0.12 -1.71 -0.91; Mo -1.55 1.63 0.91; Mo 1.57 1.59 1.01; Mo -1.52 -0.05 -1.93; Mo 1.52 -1.69 0.97; Mo -1.53 -1.70 0.91; Mo 1.52 -0.06 -1.98; N 2.74 -0.05 -0.04; N -2.89 -0.04 -0.05; N -0.06 2.81 1.70; N -0.07 -2.94 1.70; N 0.00 -0.06 -3.45", "strain energy of the fixed cell, eV": 0.47}}}, "compared": {"Mo-rich": {"lowest of these sites": {"r²SCAN": "Mo site", "PBEsol": "Mo site", "RPBE": "Mo site", "optB86b-vdW": "Mo site"}, "each route's highest saddle over the guest on its lowest site, eV": {"as an interstitial": {"r²SCAN": 6.93, "PBEsol": 6.97, "RPBE": 6.46, "optB86b-vdW": 6.75}, "by Mo vacancies": {"r²SCAN": 3.19, "PBEsol": 3.8, "RPBE": 2.8, "optB86b-vdW": 3.64}}, "lowest of these routes": {"r²SCAN": "by Mo vacancies", "PBEsol": "by Mo vacancies", "RPBE": "by Mo vacancies", "optB86b-vdW": "by Mo vacancies"}}, "N-rich": {"lowest of these sites": {"r²SCAN": "Mo site", "PBEsol": "Mo site", "RPBE": "Mo site", "optB86b-vdW": "Mo site"}, "each route's highest saddle over the guest on its lowest site, or in a pair with a vacancy where that lies lower, eV": {"as an interstitial": {"r²SCAN": 8.42, "PBEsol": 8.36, "RPBE": 7.17, "optB86b-vdW": 8.17}, "by Mo vacancies": {"r²SCAN": 2.63, "PBEsol": 3.05, "RPBE": 2.63, "optB86b-vdW": 2.91}}, "such a pair's depth under the lowest site, with its vacancy paid for and with no clusters, eV": {"on Mo sites": {"r²SCAN": 0.46, "PBEsol": 0.32, "RPBE": 0.27, "optB86b-vdW": 0.34}}, "lowest of these routes": {"r²SCAN": "by Mo vacancies", "PBEsol": "by Mo vacancies", "RPBE": "by Mo vacancies", "optB86b-vdW": "by Mo vacancies"}}}, "notes_on_the_results": {"doubts": ["With the quicker settings the perfect supercell distorts by itself, and gains 0.07 eV. Its defects may distort it differently, so their energies are uncertain by about that much.", "The route as an interstitial has doubts, which its own record lists.", "The route by Mo vacancies has doubts, which its own record lists."]}, "run_times": ["r²SCAN relaxation of the perfect supercell, in our DFT code (96 atoms): 48 s on 16 vCPUs (AMD EPYC).", "r²SCAN single points at the full cutoff, on the fine mesh with a search for lower electronic states, and on the coarse mesh, in our DFT code (96 atoms): 607 s on 16 vCPUs (AMD EPYC).", "single points in PBEsol, RPBE, optB86b-vdW, in our DFT code (96 atoms): 63 s on 8 vCPUs (AMD EPYC).", "relaxations of a reference crystal or molecule in each functional, in our DFT code, 8 runs (1 to 8 atoms): 6 to 66 s each on 8 vCPUs (AMD EPYC).", "a search for single sites' forms with the learned potential PET-OMat-S 1.0, which only proposes structures, 2 runs (96 atoms): 46 to 47 s each on 4 vCPUs (Intel Xeon).", "r²SCAN relaxations of one site, in our DFT code, 2 runs (96 atoms): 155 to 201 s each on 8 vCPUs (AMD EPYC 9755).", "r²SCAN single points at the full cutoff, on the fine mesh with a search for lower electronic states, and on the coarse mesh, in our DFT code, 6 runs (96 to 97 atoms): 30 to 42 s each on one H100.", "single points in PBEsol, RPBE, optB86b-vdW, in our DFT code, 3 runs (96 to 97 atoms): 12 to 23 s each on one H100.", "a search for forms and paths with the learned potential PET-OMat-S 1.0, which only proposes structures (97 atoms): 1,078 s on 8 vCPUs (AMD EPYC).", "a stretch of the search for the lowest path, which is many r²SCAN relaxations and elastic bands, in our DFT code (97 atoms): 450 s on one H100."]}